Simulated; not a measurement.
{"series": "Mo(PF3)2*, on the clean faces of conductors", "what_changes": "the face", "about": "These values are gathered from the members' own records, and the series may have further members that aren't given here. A pair of members is compared in the methods that have both. The methods disagree on it if two put it in opposite orders, each by more than any stated margin, and it's otherwise too close to tell if one is within that margin. Signs are counted likewise. A percentage is null where the mean size is within the margin. Agreement between methods doesn't show that they're right.", "quantities": [{"quantity": "the energy of Mo(solid) + 6 HF(g) + 2 PH3(g) → Mo(PF3)2* + 6 H2(g), in eV", "methods_and_checks": ["Plane-wave PAW DFT. rev-vdW-DF2 made the structures and vibrations, from starts that learned potentials proposed, and r²SCAN+rVV10, optB88-vdW and RPBE are single points on those structures. optB88-vdW is close kin to rev-vdW-DF2, so their agreement shows little, and RPBE has no dispersion, so it binds large fragments too weakly. A star marks what is adsorbed. Each fragment is alone in its cell on a clean face, where a film that grows is crowded and rough. Energies are electronic, with no zero-point energy unless they say so. Against 9 binding energies of H, O and small molecules on Ru, Rh and Ir, derived from measurements, the mean absolute error was 0.33 eV (29% of the mean size) in rev-vdW-DF2, 0.49 (43%) in r²SCAN+rVV10, 0.33 (29%) in optB88-vdW and 0.29 (25%) in RPBE. In rev-vdW-DF2, all of them were too strong. RPBE's error is mostly that of NH₃ and two alkanes, which it binds too weakly or not at all. In rev-vdW-DF2, 7 differences between them of over 0.2 eV (0.61 on average) were 25% off, and 100% had the right sign. So rev-vdW-DF2 missed our pass mark (0.2 eV and 25%, with differences under 50% off and 85% right in sign). Trends between faces are barely tested. No measured case had a halogen, a precursor or a large ligand, or was on Mo or a compound. In all 26 whole reactions that were checked against tabulated enthalpies (of metal halides, carbonyls and RuO₄), all four methods put the way from the gaseous precursor to the film too far uphill, by a mean 1.6 to 1.9 eV a molecule (47% to 57% of the mean size). Their spread doesn't show this error, and how it's shared among the steps is unknown."], "members": [{"member": "Mo(110)", "note": "In DFT 1 of its 5 starts didn't stay whole, and the lowest of those became Mo(PF3)* + PF3*, so this minimum may be a high and short-lived one, whose energy is no guide to how strongly the face binds it.", "rev-vdW-DF2": -5.41, "r²SCAN+rVV10": -6.16, "optB88-vdW": -5.74, "RPBE": -3.47}, {"member": "Mo₃Si(110)", "rev-vdW-DF2": -4.52, "r²SCAN+rVV10": -4.99, "optB88-vdW": -4.81, "RPBE": -2.72}, {"member": "Mo₅Si₃(110)", "rev-vdW-DF2": -4.33, "r²SCAN+rVV10": -4.84, "optB88-vdW": -4.67, "RPBE": -2.64}, {"member": "hexagonal MoSi₂(10-11)", "rev-vdW-DF2": -4.53, "r²SCAN+rVV10": -5.13, "optB88-vdW": -4.84, "RPBE": -2.88}, {"member": "tetragonal MoSi₂(110)", "note": "It has a ligand that touches its Mo only by another atom than the usual P, which is 3.63 Å away.", "rev-vdW-DF2": -4.18, "r²SCAN+rVV10": -4.6, "optB88-vdW": -4.59, "RPBE": -2.32}, {"member": "tetragonal MoSi₂(112)", "rev-vdW-DF2": -5.4, "r²SCAN+rVV10": -6.02, "optB88-vdW": -5.67, "RPBE": -3.73}, {"member": "β-Mo₂N(001)", "note": "In DFT 1 of its 3 starts didn't stay whole, and the lowest of those became Mo(PF)F(PF3)* + F*, so this minimum may be a high and short-lived one, whose energy is no guide to how strongly the face binds it.", "rev-vdW-DF2": -4.4, "r²SCAN+rVV10": -5.13, "optB88-vdW": -4.82, "RPBE": -1.91}], "agreement": {"margin": 0.05, "all methods but RPBE": {"on_each_member's_sign": {"agree": 7, "disagree": 0}, "on_each_pair's_order": {"agree": 17, "disagree": 1, "too_close_to_tell": 3}}, "all methods": {"on_each_member's_sign": {"agree": 7, "disagree": 0}, "on_each_pair's_order": {"agree": 15, "disagree": 4, "too_close_to_tell": 2}}, "r²SCAN+rVV10 against rev-vdW-DF2": {"on_each_member's_sign": {"agree": 7, "disagree": 0}, "on_each_pair's_order": {"agree": 17, "disagree": 1, "too_close_to_tell": 3}, "mean_difference": -0.586, "mean_absolute_difference_as_percent_of_the_mean_size": 12.5, "mean_absolute_difference_in_changes_between_members_as_percent_of_their_mean_size": 27.2}, "optB88-vdW against rev-vdW-DF2": {"on_each_member's_sign": {"agree": 7, "disagree": 0}, "on_each_pair's_order": {"agree": 17, "disagree": 0, "too_close_to_tell": 4}, "mean_difference": -0.339, "mean_absolute_difference_as_percent_of_the_mean_size": 7.2, "mean_absolute_difference_in_changes_between_members_as_percent_of_their_mean_size": 12.1}, "RPBE against rev-vdW-DF2": {"on_each_member's_sign": {"agree": 7, "disagree": 0}, "on_each_pair's_order": {"agree": 17, "disagree": 2, "too_close_to_tell": 2}, "mean_difference": 1.87, "mean_absolute_difference_as_percent_of_the_mean_size": 40.0, "mean_absolute_difference_in_changes_between_members_as_percent_of_their_mean_size": 54.2}}}]}